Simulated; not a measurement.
{"formula": "HgCdTe2", "space_group": "P-4m2", "property": "core-level binding energy in X-ray photoemission", "of": {"line": "Hg 4f7/2"}, "method": {"name": "HSE06 without the valence electrons' spin–orbit coupling, with a core electron taken out of one atom in a supercell of 32 atoms, and the valence electrons relaxed (ΔSCF)", "program": "dft", "known_error": "In our tests without moments, this calculation in HSE06 put 15 measured lines of elements past Ti too low by 0.4 to 2.8 eV, so only differences between one element's crystals should be set against measurements."}, "notes": ["The hole leaves the supercell charged. The DFT code adds 0.19 eV for its periodic images, with the electrons' permittivity of 10.6 to 10.8 that it gives in r²SCAN.", "Counted from the valence band's top, an energy tells as much of that top as of the atom's charge, and a spectrum that is counted from the Fermi level would lie higher.", "If the valence band's top is mainly of the p states of Te, spin–orbit coupling would raise it, and the energy with it, by tenths of an eV.", "The energies are the calculation's own, with no measured line to set their scale. In the supercell, the DFT code's search for a lower state of the electrons was off. Satellites, vibrations and surfaces are left out.", "The remaining notes are on the crystal's structure and ground state.", "The ground state's two gaps alone don't show whether spin–orbit coupling has inverted the bands.", "With spin–orbit coupling a gap in r²SCAN+rVV10 is usually too narrow, unless the bands are inverted, so it needn't be nearer the real one than the gap without."], "caution": "The crystal's structure or ground state is in some doubt; see the notes after the results.", "values": {"binding_energy_from_the_valence_band_top_eV": 98.51, "counted_from": "the valence band's top"}, "structure": {"cell": {"a": 4.615, "c": 6.511}, "sites": [["Hg", "1a", 0, 0, 0], ["Cd", "1c", 0.5, 0.5, 0.5], ["Te", "2g", 0, 0.5, 0.2511]], "relaxed_in": "r²SCAN+rVV10", "starting_structure": "an ordered model of a disordered alloy, made by putting other elements into a structure from the Materials Project or the Crystallography Open Database and relaxing it with the learned potential PET-OMat"}, "ground_state": {"method": "r²SCAN+rVV10", "program": "dft", "energy_above_hull_meV_per_atom": 5, "magnetic_order": "none"}, "notes_on_the_results": {"notes": ["The same calculation in plain r²SCAN gives 99.77 eV. Part of that difference is the core's own, and alike in all of the element's crystals.", "The remaining notes are on the crystal's structure and ground state.", "In r²SCAN+rVV10, a gap as narrow as this crystal's is often half the real one, or less."]}, "run_times": {"this_property": ["HSE06 single point (4 atoms, 64 k-points): 13 s on 16 vCPUs (AMD EPYC).", "r²SCAN DFPT permittivity and Born charges with their ground state (4 atoms, 256 k-points, 1,372-point k-mesh for the density and further k-points of its own for the field's response): 79 s on 4 vCPUs (AMD EPYC).", "pydefect, image-charge correction: 2 s on 4 vCPUs (AMD EPYC).", "HSE06 ΔSCF core-level binding energy from a ground state and a spin-polarised core-hole run (32 atoms, 2×2×2 k-mesh): 14 min on 32 vCPUs (AMD EPYC).", "r²SCAN+rVV10 single point (4 atoms, 64 k-points): 5 s on 4 vCPUs (AMD EPYC).", "r²SCAN single point (4 atoms, 64 k-points): 5 s on 4 vCPUs (AMD EPYC).", "r²SCAN ΔSCF core-level binding energy from a ground state and a spin-polarised core-hole run (32 atoms, 2×2×2 k-mesh): 41 s on 16 vCPUs (AMD EPYC).", "Together these used 7.8 vCPU-hours."]}}